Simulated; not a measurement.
{"formula": "Hf2ZrPd4Sb4", "space_group": "I-42m", "property": "phonon spectrum", "method": {"name": "harmonic phonons by finite displacements in r²SCAN", "program": "The DFT code for the forces and phonopy 4.13 for the interpolation, with our own scripts for the force constants and sums", "known_error": "In our tests of r²SCAN on insulators without moments, the highest optical frequency at Γ, without any longitudinal shift, was typically 1.3% from the measured one (91 crystals) and the entropy at 298 K 1.2% (62), with nine in ten within about 6 and 4%, but one soft polar mode was 30% too low."}, "notes": ["The force constants are from frozen waves at 4 distinct wavevectors, on a superlattice that is at least 12 Å across.", "The LO–TO splitting is from Born charges and ε∞ found by perturbation theory with r²SCAN.", "The optical frequencies at Γ are without the shift of the longitudinal modes.", "The sums over the modes are given whether or not the crystal survives to each temperature, and leave out anharmonicity and thermal expansion.", "An instability between the calculated wavevectors could be missed, as could a weak one to a uniform strain.", "The Debye temperature is that of a Debye spectrum with the same mean frequency, and can lie far from the usual one, which rests on the sound waves.", "The dispersion's lines are in the reciprocal axes of the conventional cell, and run from Γ up to the wave that doubles the primitive cell. A point with * is interpolated, which is least sure for the lowest branches, and can make a real mode imaginary. At ζ = 0 the longitudinal modes have their shift for that direction.", "Wavevectors q are in the reciprocal axes of the conventional cell.", "The values leave out spin–orbit coupling."], "caution": "The crystal's structure or ground state is in some doubt; see the notes after the results.", "structure": {"cell": {"a": 6.336, "c": 12.452}, "sites": [["Hf", "4d", 0, 0.5, 0.25], ["Zr", "2a", 0, 0, 0], ["Pd", "8i", 0.2407, 0.2407, 0.13], ["Sb", "4c", 0, 0.5, 0], ["Sb", "4e", 0, 0, 0.2606]], "relaxed_in": "r²SCAN", "starting_structure": "a calculated one from the Open Quantum Materials Database"}, "values": {"has_imaginary_modes": false, "highest_frequency_cm-1": 219, "optical_frequencies_at_gamma_cm-1": [92, 92, 99, 107, 107, 111, 112, 113, 113, 117, 122, 122, 127, 127, 148, 163, 164, 167, 180, 180, 183, 184, 184, 184, 188, 196, 196, 205, 214, 214], "highest_longitudinal_frequency_at_gamma_cm-1": 219, "frequencies_at_zone_boundary_cm-1": {"q = (0, 0, 1)": [51, 51, 73, 73, 92, 93, 99, 99, 103, 111, 111, 114, 120, 120, 127, 127, 141, 141, 152, 160, 168, 172, 172, 177, 188, 188, 193, 194, 196, 196, 213, 213, 218], "q = (1/2, 0, 1/2)": [53, 64, 68, 71, 86, 94, 96, 104, 107, 111, 113, 119, 120, 121, 131, 136, 139, 148, 150, 153, 172, 174, 177, 184, 184, 188, 188, 191, 192, 204, 206, 212, 214], "q = (1/2, 1/2, 0)": [55, 67, 67, 74, 78, 82, 88, 93, 109, 113, 123, 125, 129, 133, 134, 135, 141, 142, 157, 169, 172, 174, 178, 182, 184, 187, 187, 188, 189, 193, 210, 212, 213]}, "dispersion_cm-1": {"(ζ, 0, 0)": {"ζ = 0": [0, 0, 0, 92, 92, 99, 107, 107, 111, 112, 113, 113, 117, 122, 123, 127, 127, 147, 163, 164, 167, 179, 180, 183, 184, 184, 188, 190, 196, 198, 205, 214, 219], "ζ = 1/2*": [57, 60, 66, 75, 82, 93, 96, 104, 107, 110, 116, 117, 118, 128, 130, 134, 140, 149, 149, 153, 173, 175, 175, 184, 185, 188, 189, 189, 193, 204, 208, 211, 215], "ζ = 1": [51, 51, 73, 73, 92, 93, 99, 99, 103, 111, 111, 114, 120, 120, 127, 127, 141, 141, 152, 160, 168, 172, 172, 177, 188, 188, 193, 194, 196, 196, 213, 213, 218]}, "(ζ, ζ, 0)": {"ζ = 0": [0, 0, 0, 92, 92, 99, 107, 107, 111, 112, 113, 113, 117, 122, 123, 127, 127, 147, 163, 164, 167, 179, 180, 183, 184, 184, 188, 190, 196, 198, 205, 214, 219], "ζ = 1/4*": [35, 43, 77, 80, 81, 87, 97, 103, 110, 113, 113, 116, 123, 125, 128, 131, 138, 147, 160, 164, 168, 174, 179, 183, 184, 187, 188, 189, 195, 197, 209, 212, 214], "ζ = 1/2": [55, 67, 67, 74, 78, 82, 88, 93, 109, 113, 123, 125, 129, 133, 134, 135, 141, 142, 157, 169, 172, 174, 178, 182, 184, 187, 187, 188, 189, 193, 210, 212, 213]}, "(0, 0, ζ)": {"ζ = 0": [0, 0, 0, 92, 92, 99, 107, 107, 111, 113, 113, 113, 117, 122, 122, 127, 127, 148, 163, 164, 168, 179, 179, 184, 184, 184, 188, 191, 196, 196, 211, 214, 214], "ζ = 1/2*": [31, 31, 55, 86, 86, 96, 100, 100, 107, 112, 112, 116, 116, 124, 124, 136, 136, 141, 155, 160, 169, 175, 175, 179, 187, 187, 191, 193, 196, 196, 213, 213, 215], "ζ = 1": [51, 51, 73, 73, 92, 93, 99, 99, 103, 111, 111, 114, 120, 120, 127, 127, 141, 141, 152, 160, 168, 172, 172, 177, 188, 188, 193, 194, 196, 196, 213, 213, 218]}}, "density_of_states": {"bin_width_cm-1": 20, "percent_of_modes": [0, 1, 4, 7, 10, 14, 14, 9, 11, 20, 10]}, "mean_frequency_cm-1": 141, "mean_frequency_by_element_cm-1": {"Hf": 122, "Zr": 174, "Pd": 147, "Sb": 137}, "debye_temperature_of_the_mean_frequency_K": 271, "widest_gap_cm-1": 0, "zero_point_energy_meV_per_atom": 26.3, "vibrational_free_energy_meV_per_atom": {"50 K": 26, "100 K": 21, "200 K": 0, "298 K": -33, "600 K": -178, "1000 K": -430}, "vibrational_entropy_J_per_K_mol_atoms": {"50 K": 4.0, "100 K": 13.2, "200 K": 27.5, "298 K": 36.8, "600 K": 53.9, "1000 K": 66.5}, "isochoric_heat_capacity_J_per_K_mol_atoms": {"50 K": 8.5, "100 K": 17.7, "200 K": 22.7, "298 K": 23.9, "600 K": 24.7, "1000 K": 24.8}, "isochoric_specific_heat_at_298_K_J_per_g_K": 0.193, "mean_on_site_force_constant_N_per_m": {"Hf": 173, "Zr": 175, "Pd": 151, "Sb": 149}, "rms_displacement_along_one_axis_at_298_K_Å": {"Hf": 0.071, "Zr": 0.07, "Pd": 0.077, "Sb": 0.076}, "rms_displacement_along_one_axis_at_0_K_Å": {"Hf": 0.03, "Zr": 0.035, "Pd": 0.036, "Sb": 0.034}, "rms_displacement_by_axis_at_298_K_Å": {"Hf": {"c": 0.071, "perpendicular to c": 0.07}, "Zr": {"c": 0.069, "perpendicular to c": 0.071}, "Pd": {"c": 0.077, "perpendicular to c": 0.077}, "Sb": {"c": 0.075, "perpendicular to c": 0.076}}}, "ground_state": {"method": "r²SCAN", "program": "dft", "energy_above_hull_meV_per_atom": 0, "magnetic_order": "none"}, "notes_on_the_results": {"notes": ["The zone's boundary is listed only where a wave doubles the cell. The softest mode there has 37% of its kinetic energy on Hf, 33% on Sb and 30% on Pd, and moves the atoms mostly perpendicular to c. Hf moves furthest.", "The spectrum has no gap wider than 6 cm⁻¹.", "The remaining notes are on the crystal's structure and ground state.", "Without spin–orbit coupling, a narrow gap in r²SCAN of a compound of Sb, Te, Hg or Tl can be too wide as well as too narrow."]}, "run_times": {"this_property": ["r²SCAN single point (11 atoms, 256 k-points): 45 s on 4 vCPUs (Intel Xeon).", "r²SCAN single point, 46 runs: from 21 s (11 atoms, 256 k-points) to 2.6 min (22 atoms, 128 k-points) on 16 vCPUs, summing to 64 min.", "r²SCAN DFPT permittivity and Born charges with their ground state (11 atoms, 5×5×5 k-mesh, further k-points of its own for the field's response): 59 s on 16 vCPUs (Intel Xeon).", "phonopy, phonon spectrum and thermal properties from given force constants (11 atoms): 2 s on 4 vCPUs (AMD EPYC).", "phonopy, phonon density of states from given force constants (11 atoms): 1 s on 4 vCPUs (AMD EPYC).", "phonopy, phonon dispersion from given force constants (11 atoms): 1 s on 4 vCPUs (AMD EPYC).", "Together these used 17 vCPU-hours."]}}